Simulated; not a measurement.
{"formula": "MgCd4S5", "space_group": "I-4", "property": "band gap", "method": {"name": "HSE06, without phonons or spin–orbit coupling, but for the values that name the coupling", "program": "dft", "known_error": "In our tests on 150 semiconductors to which it gave 1 to 4 eV, HSE06 missed the measured gap by 0.3 eV on average, and was up to about 1 eV too narrow in ionic ones."}, "structure": {"cell": {"a": 9.181, "c": 5.81}, "sites": [["Mg", "2a", 0, 0, 0], ["Cd", "8g", 0.1005, 0.2981, 0.5008], ["S", "2c", 0, 0.5, 0.25], ["S", "8g", 0.0966, 0.8053, 0.7585]], "relaxed_in": "r²SCAN+rVV10", "starting_structure": "a calculated one, made by putting other elements into a structure from the Materials Project or the Crystallography Open Database and relaxing it with the learned potential PET-OMat"}, "values": {"band_gap_eV": 2.59, "gap_type": "direct", "valence_top_at": "Γ", "conduction_bottom_at": "Γ", "least_direct_gap_eV": 2.59, "band_gap_with_spin_orbit_eV": 2.58}, "ground_state": {"method": "r²SCAN+rVV10", "program": "dft", "energy_above_hull_meV_per_atom": 14, "band_gap_eV": 1.98, "magnetic_order": "none"}, "notes_on_the_results": {"notes": ["The gap with spin–orbit coupling is HSE06's, less the 0.01 eV that the coupling takes from the gap in r²SCAN on this structure."]}, "run_times": {"this_property": ["HSE06 single point (10 atoms, 45 k-points): 12 s on 16 vCPUs (AMD EPYC).", "r²SCAN single point, 2 runs (10 atoms): 8 s (45 k-points) and 16 s (160 k-points) on 4 vCPUs (AMD EPYC).", "r²SCAN single point with band energies, 2 runs (10 atoms, 45 k-points): 8 s (bands at 3 k-points) and 15 s (bands at 42 k-points) on 4 vCPUs (AMD EPYC).", "r²SCAN+SOC single point with band energies (10 atoms, 45 k-points, with a search for the band edges over many further k-points): 21 s on 16 vCPUs (AMD EPYC).", "Together these used 12 vCPU-minutes.", "Of these, the runs added for a study of the band edges with spin–orbit coupling (methods run: r²SCAN, r²SCAN+SOC) used 8.7 vCPU-minutes.", "A calculation may also rest on runs that weren't added for it."]}}